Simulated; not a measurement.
{"formula": "Ba4Ir3O10", "space_group": "Cmce", "property": "band gap", "method": {"name": "HSE06, without phonons or spin–orbit coupling", "program": "dft", "known_error": "We have no test on such magnets, and in our tests on 44 magnetic insulators of 3d metals HSE06 missed the measured gap by 0.7 eV on average."}, "notes": ["In our tests on eight semiconductors of Ru or Ir, HSE06's gaps were 0.3 eV wider than measured on average, and r²SCAN's were the nearer in six.", "HSE06's band edges were sought on its k-mesh, at points where the ground state's bands lie at or near their edges, and where its own levels pointed to a narrower gap. So a place that symmetry doesn't fix is usually taken from those bands, and is only rough.", "HSE06 with spin–orbit coupling isn't set up here for magnets.", "Spin–orbit coupling, which is left out, may change this gap.", "An atomic sphere holds only a third to three quarters of a 4d or 5d ion's spin.", "Coordinates of k are in the reciprocal axes of the conventional cell.", "The remaining notes are on the crystal's structure and ground state.", "Without a U, r²SCAN can turn an insulating oxide or halide with moments into a metal.", "r²SCAN can give a metal moments that are too large, or that the real one lacks, and can choose the wrong order."], "caution": "Some of these results are doubtful; see the notes after them.", "structure": {"cell": {"a": 5.775, "b": 13.263, "c": 13.262}, "sites": [["Ba", "8f", 0, 0.0393, 0.3606], ["Ba", "8f", 0, 0.2425, 0.1196], ["Ir", "4a", 0, 0, 0], ["Ir", "8f", 0, 0.121, 0.8514], ["O", "8e", 0.25, 0.3925, 0.25], ["O", "8f", 0, 0.0392, 0.1484], ["O", "8f", 0, 0.2309, 0.3391], ["O", "16g", 0.2292, 0.1125, 0.9671]], "relaxed_in": "r²SCAN", "starting_structure": "a measured one from the Crystallography Open Database"}, "values": {"band_gap_eV": 0.74, "gap_type": "direct", "valence_top_at": "near k = (0.52, 0.01, 0)", "conduction_bottom_at": "near k = (0.52, 0.01, 0)", "least_direct_gap_eV": 0.74, "band_gap_with_spin_orbit_eV": null, "sizes_of_the_largest_moments_within_atomic_spheres_μB": {"Ir": 0.54, "O": 0.13}}, "ground_state": {"method": "r²SCAN", "program": "dft", "energy_above_hull_meV_per_atom": 0, "band_gap_eV": 0.0, "band_gap_with_spin_orbit_eV": 0.0, "magnetic_order": "ferromagnetic", "kind_of_order_is_decided_in_this_method": false}, "notes_on_the_results": {"notes": ["Both edges belong to the minority spin.", "HSE06's state is the lower of two that were found with the d or f orbitals filled differently, by 2 meV per atom.", "HSE06 can hold up moments and open a false gap in a compound of a 4d or 5d metal that is really a metal, as many ruthenates and molybdates are.", "The structure was relaxed as a metal's, since r²SCAN leaves it no gap.", "The remaining notes are on the crystal's structure and ground state.", "The magnetic order is undecided, since the lowest states are too close to rank with confidence.", "Spin–orbit coupling takes the ground state's density of states at the Fermi level from 0.07 to 0.32 per eV per atom.", "Spin–orbit coupling takes the ground state's largest spin moment from 0.21 to 0.11 μB."]}, "run_times": {"this_property": ["HSE06 single point with band energies, 7 runs (34 atoms, 30 k-points, spin-polarised): from 9.2 min (bands at 7 k-points) to 14 min (bands at 15 k-points) on 32 vCPUs (AMD EPYC), summing to 83 min.", "PBEsol+U single point, 6 runs (34 atoms, 12 k-points, spin-polarised): 28 to 62 s each on 4 vCPUs (AMD EPYC), summing to 4.4 min.", "PBEsol+U search for the lowest filling of the orbitals (34 atoms, 12 k-points, spin-polarised, light settings): 12 min on 4 vCPUs (AMD EPYC).", "Together these used 45 vCPU-hours."]}}